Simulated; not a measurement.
{"formula": "CaBi2F11", "space_group": "Ibam", "property": "phonon spectrum", "method": {"name": "harmonic phonons by finite displacements in r²SCAN", "program": "Our DFT code for the forces and phonopy 4.13 for the dynamical matrices, with our own scripts for the force constants, their interpolation and the sums", "known_error": "In our tests of r²SCAN, 11 of 136 crystals with a measured structure had an imaginary mode, and in 7 crystals whose lowest mode was at 20i to 73i cm⁻¹, VASP's lay within 9 cm⁻¹ of it. Those tests had phonopy's usual interpolation, and not this one, which hasn't been tested against measurement. It's least sure for the softest sound waves, which it can make too stiff or too soft, above all in layers, chains or molecules."}, "notes": ["The force constants are from frozen waves at 5 distinct wavevectors, on a superlattice that is at least 16 Å across.", "The electrons are smeared by 0.15 eV, which weakens any anomaly that comes from the Fermi surface.", "The zone's boundary is listed only where a wave doubles the cell.", "In a metal an imaginary mode can depend on the functional: in our test on a compound without moments, one of about 70i cm⁻¹ in r²SCAN was a real 75 in PBEsol.", "The k-points can move a metal's low modes far: in our tests a denser mesh raised one by half in one metal, and made a large imaginary one real in another.", "A negative frequency is an imaginary one.", "Wavevectors q are in the reciprocal axes of the conventional cell.", "The vibrations are calculated without spin–orbit coupling, which can shift them with such heavy atoms."], "caution": "Some of these results are doubtful; see the notes after them.", "values": {"has_imaginary_modes": true, "most_imaginary_frequency_cm-1": -175, "most_imaginary_at": "q = (0, 0, 1)", "highest_frequency_cm-1": 542, "optical_frequencies_at_gamma_cm-1": [-169, -32, -31, 42, 43, 50, 54, 61, 71, 71, 75, 80, 83, 83, 85, 91, 97, 99, 119, 122, 127, 130, 136, 137, 147, 147, 149, 149, 151, 154, 163, 166, 166, 169, 170, 181, 195, 195, 198, 200, 200, 209, 210, 211, 213, 221, 222, 225, 228, 229, 233, 240, 242, 256, 257, 259, 276, 278, 278, 288, 317, 321, 369, 397, 424, 426, 439, 442, 445, 448, 451, 455, 462, 462, 463, 470, 474, 477, 481, 529, 536], "frequencies_at_zone_boundary_cm-1": {"q = (0, 0, 1)": [-175, 6, 9, 43, 44, 45, 47, 51, 62, 62, 66, 74, 77, 80, 81, 81, 87, 90, 95, 96, 107, 116, 123, 127, 133, 136, 138, 143, 147, 154, 158, 160, 164, 170, 175, 179, 179, 179, 180, 184, 193, 194, 196, 200, 205, 205, 206, 208, 208, 212, 219, 226, 228, 230, 230, 236, 262, 272, 276, 280, 281, 286, 301, 320, 324, 364, 375, 403, 425, 431, 442, 446, 446, 447, 452, 454, 458, 459, 467, 470, 471, 473, 536, 542], "q = (0, 1/2, 1/2)": [-127, -127, 32, 32, 40, 40, 47, 47, 52, 52, 67, 67, 75, 75, 83, 83, 88, 88, 99, 99, 102, 102, 115, 115, 136, 136, 145, 145, 153, 153, 156, 156, 162, 162, 174, 174, 180, 180, 180, 180, 197, 197, 201, 201, 203, 203, 213, 213, 214, 214, 226, 226, 229, 229, 244, 244, 254, 254, 277, 277, 278, 278, 321, 321, 346, 346, 397, 397, 429, 429, 445, 445, 446, 446, 455, 455, 459, 459, 470, 470, 475, 475, 536, 536], "q = (1/2, 0, 1/2)": [-98, -98, 16, 16, 44, 44, 47, 47, 60, 60, 66, 66, 77, 77, 87, 87, 92, 92, 95, 95, 121, 121, 124, 124, 126, 126, 145, 145, 151, 151, 156, 156, 159, 159, 166, 166, 175, 175, 177, 177, 189, 189, 194, 194, 199, 199, 208, 208, 215, 215, 228, 228, 233, 233, 254, 254, 259, 259, 271, 271, 285, 285, 311, 311, 364, 364, 389, 389, 428, 428, 443, 443, 450, 450, 452, 452, 457, 457, 473, 473, 476, 476, 533, 533], "q = (1/2, 1/2, 0)": [-43, -3, 35, 38, 52, 53, 53, 53, 58, 64, 66, 69, 74, 75, 80, 83, 90, 102, 102, 118, 120, 122, 122, 128, 128, 130, 131, 139, 143, 147, 148, 150, 153, 154, 173, 175, 176, 178, 184, 185, 186, 188, 195, 196, 199, 202, 204, 205, 206, 216, 216, 221, 242, 246, 259, 262, 262, 263, 270, 279, 281, 293, 303, 320, 331, 366, 388, 394, 425, 442, 442, 442, 448, 453, 453, 455, 455, 460, 460, 471, 473, 482, 533, 534]}, "dispersion_cm-1": {"(ζ, 0, 0)": {"ζ = 0": [-169, -32, -31, 0, 0, 0, 42, 43, 50, 54, 61, 71, 71, 75, 80, 83, 83, 85, 91, 97, 99, 119, 122, 127, 130, 136, 137, 147, 147, 149, 149, 151, 154, 163, 166, 166, 169, 170, 181, 195, 195, 198, 200, 200, 209, 210, 211, 213, 221, 222, 225, 228, 229, 233, 240, 242, 256, 257, 259, 276, 278, 278, 288, 317, 321, 369, 397, 424, 426, 439, 442, 445, 448, 451, 455, 462, 462, 463, 470, 474, 477, 481, 529, 536], "ζ = 1/2*": [-100, -75, -21, -19, 42, 46, 55, 57, 59, 64, 65, 67, 76, 77, 84, 85, 92, 93, 99, 102, 116, 118, 121, 129, 129, 131, 140, 146, 149, 150, 154, 156, 157, 160, 164, 169, 172, 176, 180, 184, 190, 190, 192, 195, 196, 205, 206, 212, 215, 216, 219, 228, 231, 239, 244, 257, 261, 265, 267, 277, 285, 288, 304, 312, 337, 384, 386, 399, 427, 432, 441, 442, 447, 451, 453, 455, 456, 461, 469, 469, 476, 476, 533, 534], "ζ = 1": [-175, 6, 9, 43, 44, 45, 47, 51, 62, 62, 66, 74, 77, 80, 81, 81, 87, 90, 95, 96, 107, 116, 123, 127, 133, 136, 138, 143, 147, 154, 158, 160, 164, 170, 175, 179, 179, 179, 180, 184, 193, 194, 196, 200, 205, 205, 206, 208, 208, 212, 219, 226, 228, 230, 230, 236, 262, 272, 276, 280, 281, 286, 301, 320, 324, 364, 375, 403, 425, 431, 442, 446, 446, 447, 452, 454, 458, 459, 467, 470, 471, 473, 536, 542]}, "(0, ζ, 0)": {"ζ = 0": [-169, -32, -31, 0, 0, 0, 42, 43, 50, 54, 61, 71, 71, 75, 80, 83, 83, 85, 91, 97, 99, 119, 122, 127, 130, 136, 137, 147, 147, 149, 149, 151, 154, 163, 166, 166, 169, 170, 181, 195, 195, 198, 200, 200, 209, 210, 211, 213, 221, 222, 225, 228, 229, 233, 240, 242, 256, 257, 259, 276, 278, 278, 288, 317, 321, 369, 397, 424, 426, 439, 442, 445, 448, 451, 455, 462, 462, 463, 470, 474, 477, 481, 529, 536], "ζ = 1/2*": [-131, -108, -6, 35, 41, 43, 48, 49, 58, 59, 66, 70, 70, 76, 80, 85, 90, 90, 94, 97, 98, 105, 116, 117, 132, 133, 144, 146, 150, 158, 159, 161, 163, 167, 168, 171, 177, 177, 182, 182, 194, 198, 200, 201, 203, 205, 210, 211, 219, 222, 223, 228, 229, 231, 232, 248, 255, 256, 275, 276, 277, 278, 316, 321, 322, 358, 389, 415, 431, 434, 442, 442, 449, 450, 452, 457, 459, 461, 461, 470, 475, 477, 536, 537], "ζ = 1": [-175, 6, 9, 43, 44, 45, 47, 51, 62, 62, 66, 74, 77, 80, 81, 81, 87, 90, 95, 96, 107, 116, 123, 127, 133, 136, 138, 143, 147, 154, 158, 160, 164, 170, 175, 179, 179, 179, 180, 184, 193, 194, 196, 200, 205, 205, 206, 208, 208, 212, 219, 226, 228, 230, 230, 236, 262, 272, 276, 280, 281, 286, 301, 320, 324, 364, 375, 403, 425, 431, 442, 446, 446, 447, 452, 454, 458, 459, 467, 470, 471, 473, 536, 542]}, "(0, 0, ζ)": {"ζ = 0": [-169, -32, -31, 0, 0, 0, 42, 43, 50, 54, 61, 71, 71, 75, 80, 83, 83, 85, 91, 97, 99, 119, 122, 127, 130, 136, 137, 147, 147, 149, 149, 151, 154, 163, 166, 166, 169, 170, 181, 195, 195, 198, 200, 200, 209, 210, 211, 213, 221, 222, 225, 228, 229, 233, 240, 242, 256, 257, 259, 276, 278, 278, 288, 317, 321, 369, 397, 424, 426, 439, 442, 445, 448, 451, 455, 462, 462, 463, 470, 474, 477, 481, 529, 536], "ζ = 1/2*": [-166, -24, 15, 30, 37, 38, 43, 44, 56, 62, 63, 68, 73, 76, 78, 86, 89, 90, 91, 93, 103, 107, 123, 126, 134, 135, 136, 144, 148, 154, 154, 161, 162, 162, 170, 171, 173, 175, 181, 186, 198, 198, 202, 202, 202, 204, 207, 212, 214, 219, 223, 225, 230, 235, 237, 241, 250, 265, 275, 277, 281, 282, 287, 317, 322, 374, 398, 406, 424, 434, 442, 444, 448, 450, 451, 454, 460, 461, 466, 472, 476, 476, 532, 541], "ζ = 1": [-175, 6, 9, 43, 44, 45, 47, 51, 62, 62, 66, 74, 77, 80, 81, 81, 87, 90, 95, 96, 107, 116, 123, 127, 133, 136, 138, 143, 147, 154, 158, 160, 164, 170, 175, 179, 179, 179, 180, 184, 193, 194, 196, 200, 205, 205, 206, 208, 208, 212, 219, 226, 228, 230, 230, 236, 262, 272, 276, 280, 281, 286, 301, 320, 324, 364, 375, 403, 425, 431, 442, 446, 446, 447, 452, 454, 458, 459, 467, 470, 471, 473, 536, 542]}}, "density_of_states": {"bin_width_cm-1": 40, "percent_of_modes": [3, 12, 10, 12, 13, 12, 8, 4, 2, 3, 3, 14, 0, 2], "percent_imaginary": 2.5}, "mean_frequency_cm-1": null, "zero_point_energy_meV_per_atom": null, "vibrational_entropy_J_per_K_mol_atoms": null, "isochoric_heat_capacity_J_per_K_mol_atoms": null}, "structure": {"cell": {"a": 8.078, "b": 10.159, "c": 10.775}, "sites": [["Ca", "4a", 0, 0, 0.25], ["Bi", "8j", 0.1435, 0.3186, 0], ["F", "4d", 0.5, 0, 0], ["F", "8j", 0.1281, 0.7159, 0], ["F", "16k", 0.1025, 0.184, 0.1403], ["F", "16k", 0.2327, 0.0722, 0.3672]], "relaxed_in": "r²SCAN", "starting_structure": "a calculated one from the Alexandria database"}, "ground_state": {"method": "r²SCAN", "program": "our DFT code", "energy_above_hull_meV_per_atom": 60, "magnetic_order": "none"}, "notes_on_the_results": {"notes": ["For the interpolation, each force constant is shared among its pair's periodic images, with weights that fall as the seventh power of their distance, and the shares are then adjusted to meet Born and Huang's conditions of rotational invariance and zero stress. That leaves the modes at the superlattice's own wavevectors as they were calculated.", "The imaginary modes weren't calculated again with more k-points, although too few can make one where the bands are steep.", "There are imaginary modes at 5 of the 5 wavevectors that were calculated. The lowest calculated mode is 175i cm⁻¹ at the zone-boundary point q = (0, 0, 1). It has 96% of its kinetic energy on F. F moves furthest. So the crystal, as calculated, would distort at 0 K, unless zero-point motion prevents it. Heat can make such a structure stable, which harmonic phonons can't show.", "The sums over the modes don't count as values, since they need every mode to be real. With every imaginary mode, which is 2.5% of all, taken as a real one of the same size, the sums over the zone give a mean frequency of 226 cm⁻¹, a zero-point energy of 42.0 meV per atom, and at 298 K an entropy of 30.5 and a heat capacity of 22.0 J/(K·mol of atoms). The lowest gap in the spectrum runs from 482 to 529 cm⁻¹.", "It's calculated as a metal, without LO–TO splitting, so if the real crystal has a gap, the top of each band of modes may be too low.", "The dispersion's lines are in the reciprocal axes of the conventional cell, and run from Γ up to the wave that doubles the primitive cell. A point with * is interpolated, which is least sure for the lowest branches, and can make a real mode imaginary, or an imaginary one real.", "The remaining notes are on the crystal's structure and ground state.", "The ground state's Fermi level lies about 0.9 eV above a gap of about 1.3 eV, with 2 electrons between them for every 28 atoms.", "By the formula's charges, its Bi has a partly filled s shell, so in the real crystal those ions may split into two valences and open a gap. In our tests BaBiO₃, SrBiO₃ and BiO₂ were metals with one Bi site, but had gaps in lower forms with two."]}, "run_times": {"this_property": ["Our DFT code, r²SCAN single point, 108 runs: from 23 s (28 atoms, 128 k-points) to 5.2 min (56 atoms, 64 k-points) on 16 vCPUs, summing to 4.4 h.", "phonopy, phonon spectrum and thermal properties from given force constants (28 atoms): 2 s on 4 vCPUs (AMD EPYC).", "phonopy, phonon spectrum and thermal properties from given force constants (28 atoms): 12 s on 1 vCPU (Intel Xeon).", "phonopy, phonon density of states from given force constants (28 atoms): 3 s on 1 vCPU (Intel Xeon).", "phonopy, phonon dispersion from given force constants (28 atoms): 1 s on 1 vCPU (Intel Xeon).", "Together these used 70 vCPU-hours."]}}